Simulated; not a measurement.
{"formula": "TlLuTe2", "space_group": "R-3m", "property": "point defect", "of": {"defect": "Zr on Lu's site"}, "method": {"name": "r²SCAN+rVV10 supercell at one k-point, searched from several starting structures in PBEsol, corrected for its size, and set against HSE06's band edges", "program": "VASP 6.6.1, with our DFT code for the band edges and the permittivity, and pydefect 0.10.1 for the correction"}, "notes": ["Charges from +1 to −1 were calculated, in a supercell of 48 atoms whose images lie 12.1 Å apart. There, at one mean-value k-point, away from Γ, VASP relaxed ten defect structures with PBEsol, and then, with r²SCAN+rVV10, the best at each charge that the defect held. A relaxation stops, often at its first step in the second functional, once it is predicted to gain under 4 meV more in the first or 8 meV in the second, and that gain is counted. One that runs out of steps may have up to 50 meV left. The size correction (after Kumagai and Oba) uses a static permittivity of 19 to 23 by axis.", "Where Zr has a partly filled d or f shell, its levels are less sure, since r²SCAN misplaces such a shell.", "Each charge's spin was chosen at a k-point that splits degenerate levels, and in PBEsol unless another came close there, so a higher one may be the true one. Only the nearest neighbours are listed, so longer bonds may be left out.", "The remaining notes are on the crystal's structure and ground state.", "Without spin–orbit coupling, a narrow gap in r²SCAN+rVV10 of a compound of Sb, Te, Hg or Tl can be too wide as well as too narrow.", "With spin–orbit coupling a gap in r²SCAN+rVV10 is usually too narrow, so it needn't be nearer the real one than the gap without."], "caution": "Some of these results are doubtful; see the notes after them.", "structure": {"cell": {"a": 4.336, "c": 24.289}, "sites": [["Tl", "3a", 0, 0, 0], ["Lu", "3b", 0, 0, 0.5], ["Te", "6c", 0, 0, 0.2369]], "relaxed_in": "r²SCAN+rVV10", "starting_structure": "a calculated one from the Materials Project"}, "values": {"host_band_gap_eV": 0.96, "stable_charges": [1, 0, -1], "transition_levels": [{"charges": "+1/0", "above_valence_band_eV": 0.21, "below_conduction_band_eV": 0.75}, {"charges": "0/-1", "above_valence_band_eV": 0.61, "below_conduction_band_eV": 0.35}], "formation_energy_with_fermi_level_at_valence_band_top_eV": {"+1": 0.25, "0": 0.47, "-1": 1.08}, "formation_energy_with_fermi_level_in_mid_gap_eV": 0.47, "growth_for_these_energies": {"favours_the_defect": "most", "chemical_potentials_from_elements_at_0_K_eV": {"Zr": -1.01, "Lu": -2.34}, "in_equilibrium_with": ["solid TlZrTe₂ from Alexandria"]}, "unpaired_electrons": {"+1": 0, "0": 1, "-1": 2}, "capture_of_a_carrier": {"charge_before": -1, "captures": "hole", "zero_phonon_line_eV": 0.61, "relaxation_energy_eV": 0.14, "mean_phonon_energy_meV": null, "huang_rhys_factor": null, "classical_barrier_to_nonradiative_capture_eV": null, "emission_peak_if_radiative_eV": 0.47, "emission_width_at_300_K_eV": 0.2}}, "ground_state": {"method": "r²SCAN+rVV10", "program": "our DFT code", "energy_above_hull_meV_per_atom": 0, "magnetic_order": "none"}, "notes_on_the_results": {"notes": ["Aligned by the mean electrostatic potential, HSE06's valence-band top lies 0.07 eV below r²SCAN+rVV10's, and its conduction-band bottom 0.16 eV above r²SCAN+rVV10's, whose gap is 0.73 eV with the supercell's settings. These values leave out spin–orbit coupling, which narrows the ground state's gap by 0.14 eV. Unless it is said below, a deep level stays put while those edges move, so its depth changes by that edge's shift.", "At a charge of +1, it has 6 Te at 2.94 Å, where Lu had 6 Te at 3.03 Å. At a charge of 0, with one unpaired electron and 80% of the atoms' spin on one Zr, it has 6 Te at 2.99 Å, where Lu had 6 Te at 3.03 Å. At a charge of −1, with two unpaired electrons and 70% of the atoms' spin on one Zr, it has 6 Te at 3.02 Å, where Lu had 6 Te at 3.03 Å.", "At a charge of −1 the defect can capture a hole from the valence-band top, which frees 0.61 eV. The atoms then move, by 1.4 amu^½ Å in mass-weighted distance, and give 0.14 eV to phonons, so the emission peaks at 0.47 eV. Of that relaxation, 0.09 eV is the correction for the cell's size, mostly for the ions' polarisation beyond it. The motion and its forces are only those within the cell. They relax too little within the cell for the phonons' energy to be told from noise, but by a classical estimate the band is 0.20 eV wide at half its height at 300 K. As it came, that energy is 15 meV, for a Huang–Rhys factor of 9.4, which is only for information. The two states' parabolas cross 0.40 eV up, which is the classical barrier to capture without light. Any error in HSE06's gap passes into these energies. With so little relaxation the barrier can't be told from noise either. In our tests in GaN, this method's emission peaks were 0.15 to 0.9 eV too low."], "on_the_method": {"known_error": "Twenty donors' levels were 0.15 eV from measured ones on average, but the seven deeper than 0.1 eV were 0.4 off and the worst 1.4; formation energies were 0.5 eV off for Schottky and Frenkel pairs, nearly all in halides, and a like calculation of neutral oxygen vacancies was 0.8 eV off."}}, "run_times": {"this_property": ["Our DFT code, r²SCAN single point, 2 runs (4 atoms): 6 s (81 k-points) and 7 s (338 k-points) on 4 vCPUs.", "Our DFT code, r²SCAN single point with band energies, 2 runs (4 atoms, 196 k-points): 7 s (bands at 14 k-points) and 10 s (bands at 99 k-points) on 4 vCPUs.", "Our DFT code, HSE06 single point with band energies (4 atoms, 108 k-points, bands at 3 k-points): 43 s on 16 vCPUs (Intel Xeon).", "Our DFT code, r²SCAN single point with band energies (4 atoms, 196 k-points, bands at 4 k-points): 11 s on 4 vCPUs (Intel Xeon).", "Our DFT code, r²SCAN DFPT Γ-point phonons, permittivity and Born charges with their ground state (4 atoms, 108 k-points, 256-point k-mesh for the density and further k-points of its own for the field's response): 3.2 min on 4 vCPUs (Intel Xeon).", "pydefect, finite-size charge corrections, 16 runs: 2 to 4 s each on 4 vCPUs (AMD EPYC), summing to 38 s.", "Its runs, timed or not, include those on the perfect crystal, and any on an element, but not those behind its hull of competing phases."]}}